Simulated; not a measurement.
{"material": "amorphous Ge₀.₉Al₀.₁O₁.₉₅ on InAs", "family": "amorphous insulators on silicon, germanium and other cubic channels", "design": {"channel": "InAs", "host": "Ge", "guest": "Al", "share": 0.1, "nitrogen": 0}, "what": "one periodic stack of amorphous Ge₀.₉Al₀.₁O₁.₉₅ and InAs(001), with two interfaces", "formula": "Al6In48As40Ge52O125", "method": "A stack is periodic, with two abrupt interfaces on InAs(001), and has no native oxide, interlayer, hydrogen or fixed charge. Both of the channel's faces end in In. The insulator has just enough extra anions to take the electrons of the faces' cut bonds. The insulator was melted and quenched between the faces by the learned potential PET-MAD, with every mass set to 25 u, under restraints that keep the channel whole, its back bonds free of anions, the anions apart and the film unpolarised. Then r²SCAN relaxed it for up to about eight steps at one k-point, with the channel's inner planes held, and lined up the two sides by the potentials at their atoms. The insulator's edges are medians over 6 cells of the glass alone, which PET-MAD quenched and r²SCAN relaxed. They are from PBE0 with 1/ε∞ of exact exchange, in one snapshot of PET-MAD's zero-point and 300 K vibrations. The channel's edges are HSE06's at r²SCAN's lattice, with the valence edge raised as spin–orbit coupling raises r²SCAN's. The code is our DFT code, but for the channel's lattice and spin–orbit shift and the glass's ε∞, which are VASP's.", "check_against_measurements": {"summary": "This method failed its check, against internal photoemission from one group on 12 channels and photoemission from seven groups on silicon. Between channels, a change in the insulator's conduction edge over the channel's valence edge was 0.68 eV off (root mean square), where 0.5 was allowed and predicting no change gives 0.70. A change of insulator was 0.69 eV off for electrons, against 0.64, and 0.87 for holes, against 0.92. Without silica, both were about twice as far off as predicting no change. Against internal photoemission, the conduction edges of insulators other than silica lay 0.5 eV too low on silicon, on average, and 0.5 eV too high on germanium. Barriers for holes were 0.7 eV too high on average, and Al₂O₃'s and HfO₂'s on silicon 0.9 to 2.3 eV too high. Nine of the alloy channels weren't compared, SiGe among them. The channel's gap, which the barrier for electrons subtracts, is unchecked, as are the density, the permittivity and the bonds.", "properties": {}}, "caveats": ["The potential feels no long-range field, and it sets where the ions near the interface end up, and so the interface's dipole. Melting eight pairs again in r²SCAN moved their mean barriers by up to 0.7 eV, and the standard errors leave that out.", "A stack has a gap if r²SCAN gives it over 0.3 eV at its one k-point. The others are averaged in, and the mean is unsound if they are the majority.", "By our own rule, a cell is partly crystallised if its cations' strongest Bragg peak is over half a perfect crystal's. Glassy ones have 0.15 to 0.4 of it, and some lie between.", "The hybrid's gaps of these glasses can miss those of real films by about 2 eV either way. Silica's is 9.9 eV against a measured 8.9 (Afanas'ev and Stesmans, 2000)."], "this_stack": {"electron_barrier_ev": 2.482, "hole_barrier_ev": 4.035, "r2scan_gap_at_one_k_point_ev": 1.15}, "mean_of_all_stacks": {"electron_barrier_ev": 2.31, "hole_barrier_ev": 4.208, "percent_with_a_gap": 80.0}, "partly_crystallised": false, "strongest_bragg_peak_of_the_cations": 0.154, "mean_atom_of_the_channel_faces": {"bonds_to_insulator_anions": 2.5, "bonds_to_insulator_cations": 0.312, "bonds_along_the_face": 0.0, "share_with_under_four_bonds": 0.0}, "largest_force_left_ev_angstrom": 0.167, "quench_ps": 14.1, "structure_from_learned_potential": {"lattice_angstrom": [[12.219, 0.0, 0.0], [0.0, 12.219, 0.0], [0.0, 0.0, 35.598]], "sites_fractional": [["In", 0.9833, 0.9629, 0.421], ["In", 0.2557, 0.2819, 0.429], ["In", 0.9721, 0.4863, 0.421], ["In", 0.3059, 0.7888, 0.4275], ["In", 0.5065, 0.0165, 0.4075], ["In", 0.7495, 0.2427, 0.4375], ["In", 0.5334, 0.4649, 0.4403], ["In", 0.734, 0.7483, 0.4354], ["As", 0.1268, 0.3887, 0.3823], ["As", 0.3537, 0.1396, 0.3804], ["As", 0.1383, 0.8637, 0.3847], ["As", 0.3981, 0.621, 0.3929], ["As", 0.636, 0.3672, 0.3843], ["As", 0.8769, 0.1258, 0.3878], ["As", 0.6315, 0.8665, 0.3821], ["As", 0.8632, 0.638, 0.3854], ["In", 0.0001, 0.2484, 0.3432], ["In", 0.2443, 0.9981, 0.3409], ["In", 0.0007, 0.7489, 0.3423], ["In", 0.2624, 0.5171, 0.344], ["In", 0.5013, 0.2558, 0.3428], ["In", 0.7568, 0.0045, 0.3426], ["In", 0.4973, 0.7441, 0.3424], ["In", 0.7481, 0.5007, 0.3429], ["As", 0.125, 0.125, 0.3003], ["As", 0.375, 0.375, 0.3003], ["As", 0.125, 0.625, 0.3003], ["As", 0.375, 0.875, 0.3003], ["As", 0.625, 0.125, 0.3003], ["As", 0.875, 0.375, 0.3003], ["As", 0.625, 0.625, 0.3003], ["As", 0.875, 0.875, 0.3003], ["In", 0.0, 0.0, 0.2574], ["In", 0.25, 0.25, 0.2574], ["In", 0.0, 0.5, 0.2574], ["In", 0.25, 0.75, 0.2574], ["In", 0.5, 0.0, 0.2574], ["In", 0.75, 0.25, 0.2574], ["In", 0.5, 0.5, 0.2574], ["In", 0.75, 0.75, 0.2574], ["As", 0.125, 0.375, 0.2145], ["As", 0.375, 0.125, 0.2145], ["As", 0.125, 0.875, 0.2145], ["As", 0.375, 0.625, 0.2145], ["As", 0.625, 0.375, 0.2145], ["As", 0.875, 0.125, 0.2145], ["As", 0.625, 0.875, 0.2145], ["As", 0.875, 0.625, 0.2145], ["In", 0.0, 0.25, 0.1716], ["In", 0.25, 0.0, 0.1716], ["In", 0.0, 0.75, 0.1716], ["In", 0.25, 0.5, 0.1716], ["In", 0.5, 0.25, 0.1716], ["In", 0.75, 0.0, 0.1716], ["In", 0.5, 0.75, 0.1716], ["In", 0.75, 0.5, 0.1716], ["As", 0.125, 0.125, 0.1287], ["As", 0.375, 0.375, 0.1287], ["As", 0.125, 0.625, 0.1287], ["As", 0.375, 0.875, 0.1287], ["As", 0.625, 0.125, 0.1287], ["As", 0.875, 0.375, 0.1287], ["As", 0.625, 0.625, 0.1287], ["As", 0.875, 0.875, 0.1287], ["In", 0.0031, 0.9986, 0.0848], ["In", 0.2334, 0.2631, 0.084], ["In", 0.9981, 0.5062, 0.0846], ["In", 0.2523, 0.7437, 0.0843], ["In", 0.4932, 0.0092, 0.0876], ["In", 0.7467, 0.2548, 0.0879], ["In", 0.5032, 0.4971, 0.0875], ["In", 0.7461, 0.757, 0.0857], ["As", 0.121, 0.3935, 0.0373], ["As", 0.3632, 0.1295, 0.0432], ["As", 0.115, 0.8597, 0.0413], ["As", 0.3797, 0.6102, 0.0429], ["As", 0.6104, 0.3617, 0.0452], ["As", 0.879, 0.1399, 0.0464], ["As", 0.6261, 0.8986, 0.0456], ["As", 0.867, 0.6305, 0.0423], ["In", 0.974, 0.2733, 0.9975], ["In", 0.272, 0.9649, 0.0081], ["In", 0.9743, 0.755, 0.9912], ["In", 0.2859, 0.4744, 0.9893], ["In", 0.4653, 0.2558, 0.995], ["In", 0.7233, 0.0558, 0.0048], ["In", 0.5149, 0.7467, 0.0102], ["In", 0.7495, 0.4785, 0.007], ["O", 0.4891, 0.5029, 0.591], ["O", 0.0802, 0.4382, 0.5296], ["O", 0.6355, 0.2669, 0.8017], ["O", 0.9034, 0.5768, 0.4769], ["O", 0.8396, 0.3511, 0.8184], ["O", 0.2245, 0.2735, 0.7445], ["O", 0.6462, 0.6575, 0.6077], ["O", 0.8534, 0.647, 0.9538], ["Al", 0.7571, 0.5756, 0.5826], ["O", 0.4677, 0.4744, 0.7092], ["O", 0.4147, 0.3217, 0.4478], ["O", 0.8372, 0.5725, 0.6232], ["O", 0.2038, 0.321, 0.8216], ["Ge", 0.7143, 0.6685, 0.9429], ["Ge", 0.4083, 0.9928, 0.4931], ["O", 0.2724, 0.3102, 0.9693], ["O", 0.5538, 0.2753, 0.5812], ["O", 0.227, 0.0909, 0.7918], ["O", 0.3213, 0.9793, 0.9469], ["O", 0.8529, 0.8723, 0.4464], ["O", 0.3715, 0.8268, 0.9889], ["O", 0.8257, 0.8344, 0.8436], ["O", 0.2186, 0.7204, 0.6072], ["Ge", 0.0722, 0.5974, 0.7132], ["Ge", 0.5247, 0.1129, 0.6957], ["O", 0.4142, 0.0263, 0.7046], ["O", 0.8054, 0.1887, 0.7583], ["O", 0.9361, 0.5965, 0.6966], ["O", 0.4964, 0.8657, 0.7804], ["Ge", 0.847, 0.3816, 0.9221], ["O", 0.9426, 0.0362, 0.894], ["Ge", 0.1111, 0.3039, 0.5135], ["Ge", 0.868, 0.9129, 0.496], ["O", 0.5846, 0.0467, 0.5789], ["Ge", 0.6327, 0.8742, 0.5197], ["Al", 0.6006, 0.1957, 0.9322], ["O", 0.5522, 0.0647, 0.8212], ["Ge", 0.2851, 0.0094, 0.6846], ["Ge", 0.2473, 0.1904, 0.5741], ["Ge", 0.807, 0.3423, 0.5621], ["O", 0.1664, 0.0717, 0.5767], ["O", 0.8399, 0.249, 0.905], ["Al", 0.795, 0.8266, 0.7963], ["Ge", 0.0126, 0.4778, 0.5707], ["O", 0.1039, 0.7111, 0.7398], ["O", 0.7881, 0.7621, 0.6635], ["O", 0.4573, 0.7735, 0.9168], ["Ge", 0.357, 0.0919, 0.9175], ["O", 0.0103, 0.2154, 0.5297], ["Ge", 0.221, 0.645, 0.9121], ["O", 0.3114, 0.6411, 0.8734], ["O", 0.0276, 0.913, 0.4781], ["O", 0.6335, 0.7574, 0.4874], ["Ge", 0.8857, 0.9739, 0.9345], ["Ge", 0.1393, 0.0095, 0.7643], ["O", 0.1019, 0.5273, 0.6036], ["O", 0.4009, 0.2454, 0.7971], ["O", 0.0743, 0.6878, 0.8184], ["O", 0.9917, 0.2757, 0.7239], ["O", 0.6048, 0.8716, 0.6394], ["O", 0.5325, 0.126, 0.6462], ["O", 0.2373, 0.2578, 0.5311], ["Ge", 0.5593, 0.0212, 0.87], ["O", 0.6634, 0.5325, 0.9563], ["O", 0.1304, 0.8628, 0.5469], ["Ge", 0.5058, 0.6413, 0.5894], ["Ge", 0.2312, 0.9586, 0.5573], ["O", 0.7239, 0.9557, 0.4957], ["O", 0.0283, 0.4566, 0.8408], ["O", 0.8609, 0.7822, 0.5187], ["Ge", 0.1814, 0.2681, 0.9342], ["O", 0.7248, 0.9438, 0.779], ["O", 0.2459, 0.1255, 0.6592], ["O", 0.4063, 0.9337, 0.4475], ["O", 0.9076, 0.0098, 0.5304], ["O", 0.9161, 0.585, 0.5561], ["O", 0.6148, 0.8943, 0.8614], ["O", 0.5064, 0.5392, 0.9002], ["O", 0.8307, 0.3619, 0.9721], ["O", 0.6838, 0.6994, 0.896], ["O", 0.6165, 0.169, 0.9805], ["Ge", 0.7902, 0.4834, 0.4809], ["Ge", 0.4913, 0.3604, 0.6828], ["O", 0.7118, 0.43, 0.5843], ["O", 0.6149, 0.3348, 0.9229], ["O", 0.2041, 0.286, 0.6067], ["Ge", 0.6589, 0.948, 0.6022], ["O", 0.8225, 0.0762, 0.9598], ["O", 0.4874, 0.5523, 0.4866], ["O", 0.4611, 0.4208, 0.9732], ["O", 0.1275, 0.309, 0.4654], ["O", 0.1263, 0.8876, 0.7881], ["O", 0.6198, 0.3208, 0.4745], ["O", 0.9101, 0.8007, 0.7701], ["Ge", 0.322, 0.8104, 0.6199], ["Al", 0.56, 0.5776, 0.7185], ["O", 0.0071, 0.0676, 0.7621], ["O", 0.1639, 0.6011, 0.675], ["O", 0.774, 0.4608, 0.8883], ["O", 0.8193, 0.1322, 0.8363], ["Ge", 0.2578, 0.2302, 0.79], ["O", 0.0277, 0.2249, 0.8567], ["Ge", 0.1048, 0.3465, 0.8563], ["O", 0.2888, 0.885, 0.66], ["O", 0.9762, 0.8967, 0.9606], ["O", 0.6582, 0.0477, 0.7], ["Ge", 0.9378, 0.6638, 0.5149], ["Ge", 0.672, 0.5841, 0.7798], ["O", 0.1037, 0.5948, 0.8913], ["O", 0.2797, 0.0025, 0.5132], ["O", 0.9174, 0.651, 0.8837], ["O", 0.516, 0.247, 0.7133], ["O", 0.0718, 0.6886, 0.5032], ["O", 0.82, 0.3897, 0.5158], ["Ge", 0.5906, 0.6261, 0.5082], ["O", 0.0659, 0.646, 0.9602], ["Ge", 0.5888, 0.9694, 0.7815], ["O", 0.8455, 0.155, 0.4745], ["O", 0.3754, 0.1324, 0.5825], ["O", 0.2365, 0.1567, 0.9076], ["O", 0.4987, 0.9192, 0.5205], ["Ge", 0.6506, 0.7388, 0.6515], ["O", 0.4188, 0.0213, 0.8803], ["O", 0.6509, 0.7463, 0.9766], ["O", 0.6859, 0.8553, 0.5657], ["Ge", 0.1212, 0.6454, 0.6309], ["Ge", 0.0448, 0.771, 0.7798], ["Ge", 0.1164, 0.3458, 0.7235], ["Ge", 0.5254, 0.1863, 0.7905], ["Ge", 0.9968, 0.599, 0.8456], ["Ge", 0.4488, 0.6617, 0.8831], ["O", 0.9709, 0.4521, 0.9255], ["O", 0.4432, 0.1335, 0.493], ["O", 0.7107, 0.5879, 0.5339], ["O", 0.3818, 0.3186, 0.6537], ["Al", 0.5781, 0.3972, 0.6041], ["O", 0.6945, 0.5371, 0.7351], ["O", 0.2202, 0.7886, 0.9238], ["Ge", 0.2489, 0.2687, 0.6529], ["Ge", 0.5143, 0.227, 0.4655], ["O", 0.6852, 0.5655, 0.4612], ["Ge", 0.7696, 0.05, 0.6721], ["O", 0.4376, 0.7252, 0.6214], ["O", 0.1557, 0.3496, 0.6767], ["O", 0.8692, 0.5771, 0.8186], ["O", 0.8893, 0.0906, 0.6918], ["O", 0.7777, 0.8846, 0.9213], ["O", 0.5729, 0.68, 0.6852], ["Ge", 0.7767, 0.232, 0.8044], ["Ge", 0.7344, 0.8268, 0.8795], ["O", 0.2955, 0.5841, 0.9475], ["Ge", 0.8858, 0.1487, 0.5208], ["O", 0.6365, 0.1074, 0.8964], ["O", 0.7946, 0.202, 0.5561], ["O", 0.512, 0.6952, 0.5444], ["O", 0.9282, 0.373, 0.5865], ["O", 0.452, 0.1805, 0.9372], ["Ge", 0.9271, 0.1552, 0.7359], ["Ge", 0.3459, 0.8321, 0.9401], ["O", 0.6869, 0.7259, 0.7927], ["Ge", 0.5077, 0.1543, 0.5987], ["O", 0.5979, 0.3808, 0.6518], ["O", 0.0558, 0.2239, 0.9508], ["O", 0.0947, 0.478, 0.7397], ["O", 0.5461, 0.0871, 0.7548], ["Ge", 0.5507, 0.4549, 0.9361], ["Ge", 0.9099, 0.1622, 0.8743], ["Al", 0.5342, 0.7386, 0.7974], ["O", 0.6635, 0.5008, 0.8191], ["O", 0.5918, 0.1419, 0.4347], ["O", 0.5284, 0.6257, 0.766], ["O", 0.7738, 0.0154, 0.6257], ["O", 0.1843, 0.9898, 0.7183], ["Ge", 0.7919, 0.4726, 0.8394], ["O", 0.3388, 0.9002, 0.5824], ["O", 0.2477, 0.8002, 0.4796], ["Ge", 0.9799, 0.5977, 0.9246], ["O", 0.0037, 0.7266, 0.6352], ["Ge", 0.1235, 0.8233, 0.4999], ["Ge", 0.8894, 0.6614, 0.6558], ["O", 0.8374, 0.4002, 0.4426], ["O", 0.5051, 0.6997, 0.8416], ["O", 0.1737, 0.368, 0.8987]]}, "structure_after_r2scan": {"lattice_angstrom": [[12.219, 0.0, 0.0], [0.0, 12.219, 0.0], [0.0, 0.0, 35.598]], "sites_fractional": [["In", 0.9953, 0.967, 0.4232], ["In", 0.2728, 0.2615, 0.4321], ["In", 0.9785, 0.4805, 0.4207], ["In", 0.3154, 0.7839, 0.4264], ["In", 0.5124, 0.0095, 0.407], ["In", 0.7666, 0.2169, 0.4397], ["In", 0.5487, 0.4389, 0.4452], ["In", 0.7405, 0.758, 0.4357], ["As", 0.14, 0.3813, 0.3872], ["As", 0.361, 0.1331, 0.3802], ["As", 0.1421, 0.8593, 0.3857], ["As", 0.4047, 0.6145, 0.3935], ["As", 0.6439, 0.3551, 0.3863], ["As", 0.8877, 0.1211, 0.3872], ["As", 0.6365, 0.8621, 0.3807], ["As", 0.8632, 0.6322, 0.3877], ["In", 0.0067, 0.2537, 0.344], ["In", 0.2428, 0.9955, 0.341], ["In", 0.9991, 0.7473, 0.3433], ["In", 0.2629, 0.5165, 0.3452], ["In", 0.5035, 0.258, 0.3428], ["In", 0.7592, 0.0058, 0.3425], ["In", 0.4949, 0.7409, 0.3424], ["In", 0.7441, 0.4982, 0.344], ["As", 0.125, 0.125, 0.3003], ["As", 0.375, 0.375, 0.3003], ["As", 0.125, 0.625, 0.3003], ["As", 0.375, 0.875, 0.3003], ["As", 0.625, 0.125, 0.3003], ["As", 0.875, 0.375, 0.3003], ["As", 0.625, 0.625, 0.3003], ["As", 0.875, 0.875, 0.3003], ["In", 0.0, 0.0, 0.2574], ["In", 0.25, 0.25, 0.2574], ["In", 0.0, 0.5, 0.2574], ["In", 0.25, 0.75, 0.2574], ["In", 0.5, 0.0, 0.2574], ["In", 0.75, 0.25, 0.2574], ["In", 0.5, 0.5, 0.2574], ["In", 0.75, 0.75, 0.2574], ["As", 0.125, 0.375, 0.2145], ["As", 0.375, 0.125, 0.2145], ["As", 0.125, 0.875, 0.2145], ["As", 0.375, 0.625, 0.2145], ["As", 0.625, 0.375, 0.2145], ["As", 0.875, 0.125, 0.2145], ["As", 0.625, 0.875, 0.2145], ["As", 0.875, 0.625, 0.2145], ["In", 0.0, 0.25, 0.1716], ["In", 0.25, 0.0, 0.1716], ["In", 0.0, 0.75, 0.1716], ["In", 0.25, 0.5, 0.1716], ["In", 0.5, 0.25, 0.1716], ["In", 0.75, 0.0, 0.1716], ["In", 0.5, 0.75, 0.1716], ["In", 0.75, 0.5, 0.1716], ["As", 0.125, 0.125, 0.1287], ["As", 0.375, 0.375, 0.1287], ["As", 0.125, 0.625, 0.1287], ["As", 0.375, 0.875, 0.1287], ["As", 0.625, 0.125, 0.1287], ["As", 0.875, 0.375, 0.1287], ["As", 0.625, 0.625, 0.1287], ["As", 0.875, 0.875, 0.1287], ["In", 0.0045, 0.996, 0.0842], ["In", 0.2353, 0.2601, 0.0842], ["In", 0.9989, 0.5045, 0.085], ["In", 0.2544, 0.7409, 0.084], ["In", 0.4954, 0.0061, 0.0876], ["In", 0.7504, 0.2506, 0.087], ["In", 0.5066, 0.4934, 0.0871], ["In", 0.7473, 0.7541, 0.086], ["As", 0.1229, 0.3917, 0.0377], ["As", 0.3612, 0.1225, 0.0437], ["As", 0.1136, 0.8534, 0.041], ["As", 0.3782, 0.6029, 0.0427], ["As", 0.608, 0.3525, 0.045], ["As", 0.8798, 0.133, 0.044], ["As", 0.6253, 0.8911, 0.0456], ["As", 0.8649, 0.6233, 0.0425], ["In", 0.9765, 0.2738, 0.9984], ["In", 0.2722, 0.957, 0.0082], ["In", 0.9699, 0.7475, 0.992], ["In", 0.2879, 0.4635, 0.9893], ["In", 0.4601, 0.2433, 0.9939], ["In", 0.7195, 0.047, 0.0053], ["In", 0.514, 0.7387, 0.0106], ["In", 0.7462, 0.4704, 0.0075], ["O", 0.4905, 0.4724, 0.5882], ["O", 0.1079, 0.4027, 0.5323], ["O", 0.6329, 0.2295, 0.7983], ["O", 0.9201, 0.5481, 0.4774], ["O", 0.8357, 0.3218, 0.8163], ["O", 0.2186, 0.2573, 0.7462], ["O", 0.6351, 0.621, 0.6145], ["O", 0.8486, 0.6314, 0.9542], ["Al", 0.7419, 0.5477, 0.5888], ["O", 0.4523, 0.4448, 0.711], ["O", 0.4316, 0.2966, 0.4537], ["O", 0.8444, 0.5536, 0.6211], ["O", 0.2049, 0.3052, 0.8244], ["Ge", 0.7106, 0.6575, 0.9431], ["Ge", 0.4248, 0.9738, 0.4956], ["O", 0.2717, 0.2962, 0.9706], ["O", 0.5609, 0.2443, 0.5816], ["O", 0.1901, 0.0803, 0.7948], ["O", 0.3239, 0.9658, 0.9472], ["O", 0.8651, 0.873, 0.4462], ["O", 0.3665, 0.8139, 0.9901], ["O", 0.8149, 0.8047, 0.8399], ["O", 0.2082, 0.7069, 0.6074], ["Ge", 0.0735, 0.5787, 0.7136], ["Ge", 0.5403, 0.0853, 0.7009], ["O", 0.4312, 0.0124, 0.6831], ["O", 0.8087, 0.144, 0.7601], ["O", 0.9382, 0.5658, 0.6965], ["O", 0.4815, 0.8305, 0.7806], ["Ge", 0.8444, 0.3668, 0.923], ["O", 0.9402, 0.0202, 0.8976], ["Ge", 0.1354, 0.266, 0.5185], ["Ge", 0.8777, 0.898, 0.4968], ["O", 0.5871, 0.0094, 0.583], ["Ge", 0.6411, 0.843, 0.5209], ["Al", 0.6032, 0.1786, 0.9327], ["O", 0.5435, 0.0354, 0.8193], ["Ge", 0.2912, 0.9818, 0.6854], ["Ge", 0.267, 0.1579, 0.5816], ["Ge", 0.8201, 0.3234, 0.5655], ["O", 0.187, 0.0387, 0.5829], ["O", 0.843, 0.2318, 0.9078], ["Al", 0.7814, 0.7946, 0.7932], ["Ge", 0.0329, 0.4572, 0.5697], ["O", 0.0987, 0.6951, 0.7397], ["O", 0.7787, 0.7232, 0.6689], ["O", 0.4531, 0.7535, 0.9192], ["Ge", 0.3565, 0.0772, 0.917], ["O", 0.0294, 0.1838, 0.5355], ["Ge", 0.2113, 0.6351, 0.9124], ["O", 0.3048, 0.6266, 0.8744], ["O", 0.0381, 0.9157, 0.4799], ["O", 0.6449, 0.7283, 0.4886], ["Ge", 0.8694, 0.957, 0.9352], ["Ge", 0.1344, 0.9905, 0.7609], ["O", 0.1121, 0.5012, 0.607], ["O", 0.3919, 0.2124, 0.7967], ["O", 0.0631, 0.6715, 0.8177], ["O", 0.9797, 0.2683, 0.7332], ["O", 0.5987, 0.8363, 0.6392], ["O", 0.6052, 0.1205, 0.6502], ["O", 0.2616, 0.2241, 0.5384], ["Ge", 0.5558, 0.0055, 0.8695], ["O", 0.6579, 0.5223, 0.957], ["O", 0.1408, 0.841, 0.5449], ["Ge", 0.501, 0.6121, 0.5899], ["Ge", 0.2442, 0.9302, 0.5583], ["O", 0.7292, 0.9267, 0.4962], ["O", 0.0213, 0.4365, 0.8426], ["O", 0.876, 0.7603, 0.5145], ["Ge", 0.181, 0.253, 0.9356], ["O", 0.7086, 0.912, 0.7782], ["O", 0.2135, 0.0925, 0.6694], ["O", 0.4185, 0.9282, 0.4485], ["O", 0.9072, 0.9852, 0.5352], ["O", 0.9634, 0.5764, 0.5539], ["O", 0.6123, 0.8779, 0.8645], ["O", 0.4971, 0.5179, 0.9007], ["O", 0.8263, 0.3505, 0.973], ["O", 0.6744, 0.6781, 0.8961], ["O", 0.6096, 0.1583, 0.9819], ["Ge", 0.8092, 0.4521, 0.4818], ["Ge", 0.4845, 0.3298, 0.6864], ["O", 0.7155, 0.3995, 0.5888], ["O", 0.6163, 0.3199, 0.9253], ["O", 0.2093, 0.2526, 0.6119], ["Ge", 0.6671, 0.9088, 0.6037], ["O", 0.7723, 0.0481, 0.9514], ["O", 0.4962, 0.5287, 0.4898], ["O", 0.4586, 0.4095, 0.9738], ["O", 0.1504, 0.2579, 0.4705], ["O", 0.0987, 0.8769, 0.787], ["O", 0.6416, 0.296, 0.478], ["O", 0.8962, 0.7691, 0.767], ["Ge", 0.3207, 0.7825, 0.6215], ["Al", 0.5423, 0.5497, 0.7205], ["O", 0.016, 0.0391, 0.738], ["O", 0.1674, 0.5851, 0.6763], ["O", 0.7731, 0.4367, 0.8867], ["O", 0.8184, 0.1084, 0.8389], ["Ge", 0.2463, 0.2108, 0.7917], ["O", 0.0265, 0.2062, 0.8581], ["Ge", 0.1019, 0.3291, 0.8581], ["O", 0.2856, 0.8557, 0.662], ["O", 0.9479, 0.9024, 0.971], ["O", 0.6645, 0.0094, 0.7044], ["Ge", 0.9604, 0.6462, 0.5116], ["Ge", 0.6609, 0.5508, 0.7795], ["O", 0.0952, 0.5835, 0.8907], ["O", 0.3007, 0.9928, 0.5184], ["O", 0.9059, 0.631, 0.8825], ["O", 0.5315, 0.2217, 0.7172], ["O", 0.0823, 0.6835, 0.4905], ["O", 0.8388, 0.3704, 0.5197], ["Ge", 0.6057, 0.5972, 0.5106], ["O", 0.0596, 0.6462, 0.9574], ["Ge", 0.5731, 0.9344, 0.7814], ["O", 0.8639, 0.1305, 0.4783], ["O", 0.3896, 0.107, 0.602], ["O", 0.2342, 0.1414, 0.9088], ["O", 0.5066, 0.8863, 0.5216], ["Ge", 0.641, 0.7085, 0.6565], ["O", 0.4153, 0.0047, 0.8796], ["O", 0.65, 0.7379, 0.9767], ["O", 0.6974, 0.8219, 0.5664], ["Ge", 0.1193, 0.624, 0.632], ["Ge", 0.0315, 0.7521, 0.7786], ["Ge", 0.1079, 0.328, 0.7262], ["Ge", 0.5168, 0.1563, 0.7884], ["Ge", 0.9892, 0.5802, 0.8452], ["Ge", 0.4423, 0.643, 0.885], ["O", 0.9664, 0.4411, 0.9276], ["O", 0.4763, 0.1088, 0.5001], ["O", 0.7179, 0.5686, 0.5411], ["O", 0.3746, 0.2619, 0.6654], ["Al", 0.5763, 0.3683, 0.604], ["O", 0.678, 0.5065, 0.7343], ["O", 0.2161, 0.7793, 0.9235], ["Ge", 0.237, 0.2319, 0.6592], ["Ge", 0.5341, 0.2036, 0.4697], ["O", 0.6959, 0.5289, 0.4693], ["Ge", 0.7418, 0.0551, 0.6661], ["O", 0.4257, 0.6843, 0.6234], ["O", 0.1407, 0.319, 0.6788], ["O", 0.865, 0.5504, 0.8172], ["O", 0.8593, 0.1189, 0.6834], ["O", 0.7944, 0.843, 0.9186], ["O", 0.5561, 0.6603, 0.6904], ["Ge", 0.7758, 0.1992, 0.8039], ["Ge", 0.7308, 0.8006, 0.8777], ["O", 0.2855, 0.5757, 0.9484], ["Ge", 0.9016, 0.1256, 0.5251], ["O", 0.6277, 0.1047, 0.8916], ["O", 0.8101, 0.1828, 0.5598], ["O", 0.5221, 0.6708, 0.5465], ["O", 0.9401, 0.3621, 0.5882], ["O", 0.452, 0.1651, 0.9366], ["Ge", 0.9187, 0.1403, 0.7289], ["Ge", 0.342, 0.8172, 0.9412], ["O", 0.6741, 0.6935, 0.7908], ["Ge", 0.5309, 0.125, 0.6036], ["O", 0.58, 0.3585, 0.6523], ["O", 0.0559, 0.2103, 0.9532], ["O", 0.0998, 0.4626, 0.7411], ["O", 0.5187, 0.0481, 0.7534], ["Ge", 0.5497, 0.4399, 0.9368], ["Ge", 0.9089, 0.1443, 0.8763], ["Al", 0.5218, 0.7045, 0.7981], ["O", 0.66, 0.4681, 0.8187], ["O", 0.6065, 0.1234, 0.4363], ["O", 0.5134, 0.5882, 0.7688], ["O", 0.777, 0.9742, 0.6278], ["O", 0.2424, 0.9565, 0.7306], ["Ge", 0.7915, 0.4436, 0.8379], ["O", 0.3494, 0.8681, 0.5838], ["O", 0.2628, 0.8043, 0.4791], ["Ge", 0.9712, 0.5869, 0.9242], ["O", 0.0019, 0.7051, 0.6386], ["Ge", 0.1335, 0.8169, 0.4965], ["Ge", 0.8879, 0.6358, 0.6571], ["O", 0.8547, 0.374, 0.4431], ["O", 0.5024, 0.6792, 0.8438], ["O", 0.1696, 0.3535, 0.9004]]}, "definitions": "The barrier for holes is the channel's valence edge less the insulator's, and that for electrons is the insulator's conduction edge less the channel's. By our own rule, the glass's valence edge passes over one filled level for every 20 anions, which in oxides usually puts it 0.2 to 0.7 eV under the highest, and with nitrogen can put it further. Its conduction edge passes over up to as many empty levels that are spread over fewer than ten atoms.", "run_times": ["r²SCAN and HSE06 on the channel's crystal in our DFT code (8 atoms): 52 s on 16 vCPUs (AMD EPYC).", "melt, quench and vibrations of the glass with PET-MAD, 6 runs (115 atoms): 907 to 3,920 s each on 4 vCPUs (AMD EPYC, Intel Xeon).", "r²SCAN relaxation of the glass in our DFT code, 6 runs (115 atoms): 128 to 476 s each on 16 vCPUs (AMD EPYC, Intel Xeon).", "levels of the glass in our DFT code, once with HSE06 and twice with dielectric-dependent PBE0, 6 runs (115 atoms): 392 to 1,211 s each on 16 vCPUs (AMD EPYC).", "melt and quench of the insulator on the channel with PET-MAD, 10 runs (271 atoms): 634 to 6,049 s each on 16 vCPUs (AMD EPYC, Intel Xeon).", "r²SCAN relaxation of the stack in our DFT code, 10 runs (271 atoms): 343 to 614 s each on 16 vCPUs (AMD EPYC, Intel Xeon)."]}